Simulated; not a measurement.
{"formula": "In2Se3", "space_group": "P-3m1", "property": "surface energy and band edges", "of": {"face": "(1 0 -1 2)", "termination": "Se, with In at 0.16 Å beneath it as cut"}, "method": {"name": "r²SCAN+rVV10 on a slab, with HSE06 for the band edges that are marked so", "program": "dft", "known_error": "In our tests on ten faces, ionisation energies were on average 0.4 eV off in HSE06 and 0.8 in r²SCAN, and up to 1.1 and 1.7 too low (MgO), and seven faces' affinities 0.3 and 0.4 eV off on average, and up to 0.9 and 1.2; the surface energy is untested."}, "notes": ["Layers, chains or molecules can stay where the learned potential left them, with forces under the limit, so the outer atoms' moves are unsure.", "The cut breaks 12.9 In–Se (2.64 to 2.94 Å) bonds per nm², for the two new faces together.", "The slab is bare and stoichiometric. A learned potential (PET-OMat) chose its cut and starting positions, from which r²SCAN+rVV10 relaxed it, with its middle held. A reconstruction may have been missed.", "The remaining notes are on the crystal's structure and ground state.", "A real form can lie above another if it is made at high pressure or temperature. DFT can also misrank two forms, as r²SCAN puts rutile above anatase, and hcp Co above bcc."], "caution": "Some of these results are doubtful; see the notes after them.", "structure": {"cell": {"a": 3.955, "c": 9.548}, "sites": [["In", "2d", "1/3", "2/3", 0.1947], ["Se", "1a", 0, 0, 0], ["Se", "2d", "1/3", "2/3", 0.6661]], "relaxed_in": "r²SCAN+rVV10", "starting_structure": "a calculated one from the Materials Project", "slab": {"atoms": 40, "thickness_A": 22.3, "surface_cell": {"a": 3.96, "b": 11.75, "gamma": 90.0}}}, "values": {"surface_energy_J_per_m2": null, "ionisation_energy_eV": 5.81, "electron_affinity_eV": 5.53, "ionisation_energy_hse06_eV": 6.04, "electron_affinity_hse06_eV": 5.43, "gap_at_face_eV": 0.28, "tensile_surface_stress_averaged_over_directions_N_per_m": 0.3, "outer_atoms_move_out_from_slab_middle_A": {"Se": 0.12}}, "measured": ["Measured on In2Se3 (α): electron affinity 3.6 eV (nanostructure, 57 nm thick nanosheet)."], "ground_state": {"method": "r²SCAN+rVV10", "program": "dft", "energy_above_hull_meV_per_atom": 20, "magnetic_order": "none"}, "notes_on_the_results": {"notes": ["Relaxed in a learned potential, the crystal would itself distort in this face's cell. That may have lowered the surface energy by up to 0.07 J/m², so it isn't given as a value. The slab's free planes may have distorted too, so its other values are less sure.", "Relaxing moves Se atoms by up to 2.1 Å, so the values are of a face that has rearranged, and may no longer end as it was cut.", "Another cut of this face, which the learned potential puts about as low or lower, wasn't calculated to the end or failed a check.", "The remaining notes are on the crystal's structure and ground state.", "The crystal lies 20 meV per atom above another structure of this formula, one built by analogy with a form of In₂S₃, in space group I4_1/amd.", "In r²SCAN+rVV10, a gap as narrow as this crystal's is often half the real one, or less."]}, "run_times": {"this_property": ["The learned potential PET-OMat, first guess at the structure, which DFT may not use (5 atoms): 9 s on 4 vCPUs (AMD EPYC).", "The learned potential PET-OMat, screening and relaxations of candidate slabs, 4 runs (at most 128 atoms): from 59 s (1 face) to 2.1 min (13 faces) on 16 vCPUs, summing to 5.4 min.", "r²SCAN+rVV10 relaxation in a fixed cell, 12 runs (cell with vacuum): from 1.8 min (25 atoms, 18 k-points, 4 steps) to 78 min (70 atoms, 9 k-points, 19 steps) on 16 vCPUs (AMD EPYC), summing to 3.4 h.", "r²SCAN+rVV10 single point, 14 runs (cell with vacuum): from 32 s (25 atoms, 24 k-points) to 4.0 min (70 atoms, 12 k-points) on 16 vCPUs, summing to 21 min.", "r²SCAN+rVV10 single point, 4 runs: from 15 s (5 atoms, 312 k-points) to 24 s (10 atoms, 120 k-points) on 4 vCPUs (AMD EPYC), summing to 72 s.", "r²SCAN+rVV10 single point with band energies, 6 runs (cell with vacuum): from 54 s (35 atoms, 24 k-points, bands at 21 k-points) to 9.3 min (70 atoms, 12 k-points, bands at 17 k-points) on 16 vCPUs (AMD EPYC), summing to 20 min.", "r²SCAN+rVV10 single point with band energies (5 atoms, 144 k-points, bands at 1 k-point): 5 s on 4 vCPUs (AMD EPYC).", "HSE06 single point with band energies (5 atoms, 144 k-points, bands at 1 k-point): 25 s on 16 vCPUs (AMD EPYC).", "HSE06 single point, 2 runs (10 k-points, cell with vacuum): 8.0 min (25 atoms) and 26 min (30 atoms) on 16 vCPUs (AMD EPYC).", "Together these used 76 vCPU-hours.", "These runs were for 6 cuts of its faces together."]}}